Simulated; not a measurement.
{"formula": "LiV5Cl12", "space_group": "C2/m", "property": "plasma frequency and Fermi velocity", "method": {"name": "r²SCAN+U+rVV10 (U = 1 eV on V)", "program": "The DFT code and BoltzTraP2 26.3.1", "known_error": "In our tests on 28 metals, its plasma frequencies missed the measured ones by 13% in the median and were mostly too high, most of all in the magnets Fe and FeSn, at 1.7 and 2.6 times the measured."}, "notes": ["BoltzTraP2 interpolated the bands from 455 irreducible k-points. The sums over the Fermi surface are at 300 K, without spin–orbit coupling. The plasma frequency is Drude's, unscreened. All electrons are taken to have one mean free path λ, which isn't calculated. Correlations that make electrons heavier are left out.", "These figures depend on the U, and this method can leave a real Mott insulator metallic.", "These are the figures of the magnetic order that is given, and can change much with that order.", "The remaining notes are on the crystal's structure and ground state.", "A non-collinear magnetic order, of which none was calculated, may be lower.", "r²SCAN+U+rVV10 can choose the wrong magnetic order, or give one to a crystal that really has none."], "caution": "Some of these results are doubtful; see the notes after them.", "values": {"plasma_frequency_eV": 0.28, "rms_fermi_velocity_1e5_m_per_s": 0.48, "resistivity_times_mean_free_path_1e-16_ohm_m2": 354, "lowest_plasma_frequency_eV": 0.05, "highest_plasma_frequency_eV": 0.34, "resistivity_times_mean_free_path_along_best_axis_1e-16_ohm_m2": 238, "resistivity_times_mean_free_path_along_worst_axis_1e-16_ohm_m2": null, "spin_polarisation_of_current_percent": 100}, "structure": {"cell": {"a": 6.171, "b": 10.734, "c": 11.778, "beta": 79.97}, "sites": [["Li", "2a", 0, 0, 0], ["V", "2d", 0, 0.5, 0.5], ["V", "4g", 0, 0.3342, 0], ["V", "4h", 0, 0.1666, 0.5], ["Cl", "4i", 0.2046, 0, 0.3799], ["Cl", "4i", 0.3852, 0, 0.8831], ["Cl", "8j", 0.2069, 0.3328, 0.3799], ["Cl", "8j", 0.1326, 0.1714, 0.117]], "relaxed_in": "r²SCAN+U+rVV10 (U = 1 eV on V)", "starting_structure": "a guess, made by putting other elements into another crystal's structure, and relaxing or resizing it with learned potentials"}, "ground_state": {"method": "r²SCAN+U+rVV10", "program": "dft", "energy_above_hull_meV_per_atom": 1, "magnetic_order": "ferrimagnetic", "kind_of_order_is_decided_in_this_method": false}, "notes_on_the_results": {"notes": ["The plasma frequency is 0.34 eV along a, 0.33 along b and 0.05 normal to the ab plane, with a root mean square of 0.28.", "The resistivity times λ is 238 × 10⁻¹⁶ Ω m² along b, 248 along a and 4000 normal to the ab plane, with a harmonic mean of 354. A product of over 999 isn't given as a value, since it is only rough, and the k-mesh's noise can make it far too low.", "The mean plasma frequency is 0.28 eV for the majority spin and 0.00 eV for the minority spin, which add in squares. In these sums the two spins have 0.27 and 0.00 states per eV and atom. With one relaxation time, the current's spin polarisation is 100%, in favour of the majority spin.", "A plasma frequency under 0.2 eV may be mostly the k-mesh's noise.", "The remaining notes are on the crystal's structure and ground state.", "The magnetic order is undecided, since the lowest states are too close to rank with confidence.", "The ground state's Fermi level lies about 0.1 eV below a gap of about 2.5 eV, with 1 hole between them for every 18 atoms.", "The crystal comes out as a metal with its U, which suits insulators: a U favours moments, and an order of charges or orbitals that would open a gap can be missed."]}, "run_times": {"this_property": ["r²SCAN+U+rVV10 single point with band energies, 5 runs (18 atoms, 256 k-points, spin-polarised): from 44 s (bands at 72 k-points) to 91 s (bands at 320 k-points) on 16 vCPUs (Intel Xeon), summing to 6.3 min.", "BoltzTraP2, band interpolation and Boltzmann transport, 3 runs (18 atoms): from 3 s (9 bands, 72 irreducible k-points) to 5 s (10 bands, 455 irreducible k-points) on 4 vCPUs (AMD EPYC), summing to 12 s.", "Together these used 1.7 vCPU-hours."]}}